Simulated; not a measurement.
{"formula": "CaMn2P2", "space_group": "I4/mmm", "property": "lattice thermal conductivity", "of": {"temperature_K": 300}, "method": {"name": "harmonic phonons by finite displacements in r²SCAN", "program": "Our DFT code for the forces and phonopy 4.13 for the interpolation, with our own scripts for the force constants and sums", "known_error": "In our tests of r²SCAN, 11 of 136 crystals with a measured structure had an imaginary mode, and in 7 crystals whose lowest mode was at 20i to 73i cm⁻¹, VASP's lay within 9 cm⁻¹ of it."}, "notes": ["Wavevectors q are in the reciprocal axes of the conventional cell.", "The remaining notes are on the crystal's structure and ground state.", "r²SCAN can choose the wrong magnetic order, or give one to a crystal that really has none."], "caution": "Some of these results are doubtful; see the notes after them.", "structure": {"cell": {"a": 3.898, "c": 12.03}, "sites": [["Ca", "2a", 0, 0, 0], ["Mn", "4d", 0, 0.5, 0.25], ["P", "4e", 0, 0, 0.3664]], "relaxed_in": "r²SCAN", "starting_structure": "a calculated one from the Open Quantum Materials Database"}, "values": {"conductivity_W_per_m_K": null}, "ground_state": {"method": "r²SCAN", "program": "our DFT code", "energy_above_hull_meV_per_atom": 68, "magnetic_order": "antiferromagnetic"}, "notes_on_the_results": {"notes": ["No conductivity was calculated, since the Boltzmann equation needs every phonon to be real.", "With so small a gap the electrons are smeared by 0.15 eV, as a metal's are, which can put some of them across it.", "There are imaginary modes at 1 of the 4 wavevectors that were calculated. The lowest calculated mode is 14i cm⁻¹ at the zone-boundary point q = (0, 0, 1). It has 64% of its kinetic energy on Mn and 36% on P, and moves the atoms mostly perpendicular to c. So the crystal would probably distort at 0 K, unless zero-point motion prevents it. Heat can make such a structure stable, which harmonic phonons can't show.", "The remaining notes are on the crystal's structure and ground state.", "The crystal lies 68 meV per atom above another structure of this formula, one from the Materials Project in space group P-3m1.", "Calculated moments can open a gap as narrow as this crystal's in one that is really a metal, as r²SCAN's do in TaSe₂, though a real gap may also be wider."]}, "run_times": {"this_property": ["Our DFT code, r²SCAN single point (5 atoms, 1,024 k-points, spin-polarised): 23 s on 4 vCPUs (AMD EPYC).", "Our DFT code, r²SCAN single point, 20 runs (spin-polarised): from 19 s (5 atoms, 2,304 k-points) to 2.1 min (10 atoms, 1,152 k-points) on 16 vCPUs (AMD EPYC), summing to 17 min.", "phonopy, phonon spectrum and thermal properties from given force constants (5 atoms): 3 s on 4 vCPUs (AMD EPYC).", "phonopy, phonon density of states from given force constants (5 atoms): 2 s on 4 vCPUs (AMD EPYC).", "Together these used 4.5 vCPU-hours."]}}